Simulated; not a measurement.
{"formula": "Zn8Se7S", "space_group": "F-43m", "property": "point defect", "of": {"defect": "S on Zn's site", "site": ["Zn", "16e", 0.6216, 0.6216, 0.6216]}, "method": {"name": "DD-RSH-CAM supercell at one k-point, with the atoms relaxed from where r²SCAN left them after a search in PBEsol, and corrected for its size, with r²SCAN's changes of energy in a larger supercell of 128 atoms", "program": "VASP 6.6.1, with our DFT code for the band gap and the permittivities, and pydefect 0.10.1 for the correction", "known_error": "This sort of defect wasn't checked systematically, but donors' levels deeper than 0.1 eV were 0.4 eV from measured ones on average, and anion vacancies' 0.2 eV; those tests had no larger supercell and no relaxation in the hybrid."}, "notes": ["An element's sites are numbered in the order in which the structure lists them.", "The remaining notes are on the crystal's structure and ground state.", "The gap in r²SCAN is typically 20 to 30% too narrow, by our tests."], "structure": {"cell": {"a": 11.264}, "sites": [["Zn", "16e", 0.1252, 0.1252, 0.1252], ["Zn", "16e", 0.6216, 0.6216, 0.6216], ["Se", "4a", 0, 0, 0], ["Se", "24g", 0.5006, 0.25, 0.25], ["S", "4b", 0.5, 0.5, 0.5]], "relaxed_in": "r²SCAN", "starting_structure": "an ordered model of a disordered alloy, made by putting other elements into a structure from the Materials Project or the Crystallography Open Database and relaxing it with the learned potential PET-OMat"}, "values": {"stable_charges": null, "transition_levels": null}, "ground_state": {"method": "r²SCAN", "program": "our DFT code", "energy_above_hull_meV_per_atom": 5, "magnetic_order": "none"}, "notes_on_the_results": {"notes": ["Charges from +4 to −2 were calculated, in a supercell of 64 atoms whose images lie 11.3 Å apart. There, at one mean-value k-point, away from Γ, VASP relaxed 50 defect structures with PBEsol, and then, with r²SCAN, the best at each charge that the defect held. A relaxation stops, often at its first step in the second functional, once it is predicted to gain under 4 meV more in the first or 8 meV in the second, and that gain is counted. One that runs out of steps may have up to 50 meV left. The size correction (after Kumagai and Oba) uses a static permittivity of 9.4. Each of two sites of Zn had its own search through the charges. The numbers here are for the site Zn2, on which the defect costs least in r²SCAN, to within 0.05 eV, at a charge of 0.", "VASP then relaxed the perfect cell and five of the defect's structures in DD-RSH-CAM, on the same lattice. The perfect cell's atoms moved by up to 0.02 Å, which gained 0.04 eV, and the defect's structures were given the same moves beforehand. The valence-band top is the perfect cell's highest level, moved by r²SCAN's step from its k-point to the true top. The gap of 3.05 eV is DD-RSH-CAM's by our DFT code on r²SCAN's structure, less the 0.05 eV by which relaxing narrowed it at the cell's k-point. DD-RSH-CAM's share of exact exchange falls from 100% at short range to 16% at long range, which is the inverse of the crystal's electronic permittivity, and is half way between at 0.4 Å.", "With r²SCAN, VASP also relaxed the states that are stable or nearly so in a larger supercell, of 128 atoms whose images lie 15.9 Å apart, and corrected them likewise. That changed their energies by +0.18 eV at +2, +0.05 eV at +1, −0.02 eV at 0, +0.02 eV at −1 and +0.10 eV at −2. DD-RSH-CAM wasn't run in that cell, and its energies at those charges are given the same changes.", "Its levels in DD-RSH-CAM aren't settled, since the perfect crystal itself gains 0.27 eV in that hybrid, on r²SCAN's lattice, by the distortion that the defect sets off.", "Counting from the valence-band top, the study from r²SCAN's energies, in HSE06's gap of 2.5 eV, has (+1/0) at 0.33 eV; (0/−1) at 1.58 eV; (−1/−2) at 1.60 eV. That puts (+1/0) 2.14 eV, (0/−1) 0.89 eV and (−1/−2) 0.87 eV below HSE06's conduction-band bottom.", "These further numbers aren't settled. By DD-RSH-CAM's own states, at +2, +1, 0, −1 and −2, (+2/+1) lies 0.41 eV above the valence-band top, (+1/0) lies 0.55 eV above the valence-band top and (0/−2) lies 1.22 eV below the conduction-band bottom."]}, "run_times": {"this_property": ["Our DFT code, r²SCAN DFPT permittivity and Born charges with their ground state (16 atoms, 4×4×4 k-mesh, further k-points of its own for the field's response): 32 s on 16 vCPUs (AMD EPYC).", "Our DFT code, RPA@r²SCAN dielectric matrix at one q-point with its ground state (16 atoms, 1 k-point, 1,490 empty bands, 150 eV screening cutoff): 21 s on 16 vCPUs (AMD EPYC).", "Our DFT code, DD-RSH-CAM single point (16 atoms, 3×3×3 k-mesh): 41 s on 16 vCPUs (AMD EPYC).", "Our DFT code, DD-RSH-CAM's screened stand-in single point with band energies (16 atoms, 3×3×3 k-mesh, bands at 1 k-point): 57 s on 16 vCPUs (AMD EPYC).", "Our DFT code, r²SCAN single point (16 atoms, 3×3×3 k-mesh): 11 s on 4 vCPUs (AMD EPYC).", "Our DFT code, HSE06 single point with band energies (16 atoms, 3×3×3 k-mesh, bands at 1 k-point): 40 s on 16 vCPUs (AMD EPYC).", "Our DFT code, r²SCAN single point with band energies (16 atoms, 4×4×4 k-mesh, bands at 4 k-points): 17 s on 4 vCPUs (AMD EPYC).", "Our DFT code, r²SCAN DFPT Γ-point phonons, permittivity and Born charges with their ground state (16 atoms, 4×4×4 k-mesh, further k-points of its own for the field's response): 63 s on 16 vCPUs (AMD EPYC).", "pydefect, finite-size charge corrections, 54 runs: 1 to 3 s each on 4 vCPUs, summing to 1.8 min.", "Its runs, timed or not, include those on the perfect crystal, and the semilocal search for the defect's structures."]}}